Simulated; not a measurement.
{"subject": "A step of wet etching: the Ge–S bond of Ge(OH)₃–SGeH₃, attacked in water by OH⁻, with 3 further water molecules", "context": "The cluster is a free molecule that stands for one site of sulfur-passivated germanium, with no lattice to hold it. The etchant is met in TMAH, KOH and ammonia baths. Clusters and etchants are crossed systematically, so this needn't be a workable etch, and one step's rate isn't a film's etch rate.", "cluster_smiles": "[OH][Ge:1]([OH])([OH])[S:2][GeH3]", "etchant_smiles": "[OH-:3]", "numbered_atoms": "1 is the centre, 2 leaves it, and 3 or an atom like it attacks. Protons on N, O, S and halogens are free to move, so the names are of the starting forms.", "total_charge": -1, "method": {"search": "A learned potential (OrbMol-v2), with a correction for the solvent that we fitted to DFT, searched at random for the complexes, intermediates and saddles, with protons passing directly or by way of the other molecules. It kept only paths on which the named etchant breaks the named bond, though a water may bind the centre too, and which leave the cluster's other bonds whole. So an attack by another of the molecules, on another bond or on a capping group may be faster. Most of that search ran on a quicker network that we taught to copy the potential, which then refined the lowest. All structures are closed shells, so no path by way of radicals, or of the solid's own electrons and holes, was searched.", "structures_and_vibrations": "B3LYP-D4 in PySCF, in a C-PCM continuum of water with SMD's radii (but at least 2 Å for metals), then converged the lowest candidates, followed each saddle downhill to both its ends by relaxations in short steps, and gave the vibrations, by differences of its forces. Its basis is def2-SVP on H to F, and def2-TZVP on heavier atoms without the main groups' f functions, with diffuse functions on N, chalcogens and halogens. Every structure, vibration and energy here is from DFT or beyond. ", "energies": "Final energies are single points by PySCF, in the def2-TZVPD basis with density fitting, in SMD's continuum of water at 25 °C, with SMD18's radii for Br and I and at least 2 Å for each metal. Elements past Kr have def2's scalar-relativistic core potentials, and there is no other relativity, no spin–orbit coupling and no counterpoise correction. The second continuum is C-PCM, with 1.2 times the van der Waals radii (1.32 Å for H, and at least 2.4 Å for metals) and no surface tensions. The values in a vacuum are on the same structures. There most ions with two or more negative charges don't bind their last electrons, which only the basis holds in. CCSD(T) is a composite estimate of its basis limit in a vacuum, with ωB97M-V's solvation energy added: Hartree–Fock in quadruple zeta, MP2's correlation extrapolated from triple and quadruple zeta (both by PySCF), and Psi4's DLPNO-CCSD(T) less its local MP2 in triple zeta, with its normal cut-offs, but for a tight one on pairs and looser ones on triples. The bases are jun-cc-pV(n+d)Z for H, B to F and Al to Cl, cc-pwCVnZ for the d block, and aug-cc-pwCVnZ less its highest diffuse shell for the heavier p block, with core potentials from Cu on. The d block's outer cores and the heavier p block's d shells are correlated, and other cores are frozen. On 14 small reactions of ours, the local approximation was 0.014 eV (0.6% of their mean size) from canonical CCSD(T) on average, and at most 0.04 eV (3%), and bound every complex a little too weakly.", "charges_and_bond_orders": "Charges, Wiberg's bond orders (both in intrinsic atomic orbitals) and frontier levels are ωB97M-V's in SMD. Atoms are numbered by their lines in that point's own structure, and angles are in degrees.", "free_energies": "A free energy adds to each method's energy the zero-point and thermal terms of a rigid rotor and harmonic oscillator, with Grimme's free-rotor entropy for soft modes, at 1 mol/L. Each state is the lowest arrangement that was found for it, with no symmetry number or entropy of conformers, so values are for one bond. Changes of conformer and of hydrogen bonds, the moves of protons away from an intermediate's centre or within the reactants' and products' complexes, and a metal's uptake of water are all taken to be fast.", "barriers_and_rates": "The barrier is the largest rise in free energy along the path, from the separate reactants, their complex, or any intermediate that is reached before that rise's top. B3LYP-D4, with estimated thermal terms, judges which minima off the path are so reached. But where such a minimum seemed deep enough to raise the barrier, and its way in lay within about 30 kJ/mol of that top, ωB97M-V at 25 °C settles it for all methods. Every method's barrier is along the path that is lowest by ωB97M-V, which needn't be its own lowest. Rates are Eyring's, with no tunnelling or recrossing. The continuum is that of pure water at 25 °C at every temperature, which is a rough stand-in for a hot or concentrated bath, and its own entropy is counted in the energy. Bringing molecules together costs a gas's entropy here, so a barrier from the separate reactants probably grows too fast with temperature, by roughly 15 kJ/mol in 100 K, and these rates give no reliable activation energy."}, "known_errors": "These calculations missed their check against measurements, in every method. On 31 measured rates of molecules in water, ωB97M-V's barriers are 13 kJ/mol (17%) off on average, which is over a hundredfold in rate. It orders 49 of 53 clearly different pairs of molecules' rates rightly, but its differences are about as far off as the measured ones are large. Against 19 etch rates of Si, Ge and their compounds, each taken as one site's barrier, it's 27 kJ/mol (30%) off, and orders only 16 of 21 clear pairs rightly, so it doesn't predict selectivities. Its 22 activation energies are 30 kJ/mol (51%) too low on average. No molecule tested an oxidation, fluoride's attack on Si, or any bond of Si or Ge but Si–O, and nothing tested HfO₂, ZrO₂, a low-k film or any III–V compound but AlN. Water's own path also runs in such a bath, so a barrier above water's doesn't mean that this etchant slows the step. In our own tests, three new searches in place of the one, with an earlier and less thorough way of following them up, moved 102 barriers by 4 kJ/mol (6%) on average, 13 of them by over 10, and by at most 26. Converging and vibrating the structures again in a triple-zeta basis on every atom moved 21 smaller cases' barriers by 1.2 kJ/mol (1.4%) on average, and by at most 4. The forces leave out the grid's response. Adding it, on a finer grid, moved 34 structures' free energies by 0.3 kJ/mol on average (0.4% of a typical barrier), and by at most 3.", "separate_reactants": {"about": "The zero of every level is the cluster alone at 1 mol/L, and the etchant together with its waters at 1 mol/L, each in the continuum.", "cluster": {"centre": "Ge2", "centre's_charge": 1.52, "centre's_neighbours": [{"atoms": "Ge2–S5", "group": "S(Ge), which leaves", "length_ang": 2.2, "bond_order": 0.97, "charge": -0.47, "hydrogen_bonds_accepted": 0}, {"atoms": "Ge2–O1", "group": "OH", "length_ang": 1.785, "bond_order": 0.76, "charge": -0.87, "hydrogen_bonds_accepted": 0, "angle_from_the_leaving_atom": 116}, {"atoms": "Ge2–O3", "group": "OH", "length_ang": 1.785, "bond_order": 0.76, "charge": -0.87, "hydrogen_bonds_accepted": 0, "angle_from_the_leaving_atom": 117}, {"atoms": "Ge2–O4", "group": "OH", "length_ang": 1.79, "bond_order": 0.77, "charge": -0.87, "hydrogen_bonds_accepted": 0, "angle_from_the_leaving_atom": 103}], "highest_filled_eV": -9.666, "lowest_empty_eV": 0.459}, "etchant_with_its_waters": {"molecules": "OH⁻ + 3 H₂O", "highest_filled_eV": -9.85}}, "mechanism": "associative: the centre takes a new group, and the bond breaks afterwards", "lowest_path_found": [{"point": "the reactants' complex", "molecules": "Ge₂H₅SO₃⁻ + 4 H₂O", "free_energy_at_25_C_kJ_per_mol": {"ωB97M-V": -11.0, "PBE0-D3(BJ)": -15.2, "r²SCAN-D4": -19.4, "LC-ωPBE-D3(BJ)": -7.3, "ωB97M-V in C-PCM": -18.7}, "energy_without_thermal_terms_by_ωB97M-V_kJ_per_mol": -86.0, "centre": "Ge2", "centre's_charge": 1.47, "centre's_neighbours": [{"atoms": "Ge2–S5", "group": "S(Ge), which leaves", "length_ang": 2.254, "bond_order": 0.84, "charge": -0.53, "hydrogen_bonds_accepted": 0}, {"atoms": "Ge2–O1", "group": "OH", "length_ang": 1.799, "bond_order": 0.74, "charge": -0.91, "hydrogen_bonds_accepted": 0, "angle_from_the_leaving_atom": 107}, {"atoms": "Ge2–O3", "group": "O", "length_ang": 1.731, "bond_order": 0.96, "charge": -1.02, "hydrogen_bonds_accepted": 2, "angle_from_the_leaving_atom": 113}, {"atoms": "Ge2–O4", "group": "OH", "length_ang": 1.799, "bond_order": 0.74, "charge": -0.91, "hydrogen_bonds_accepted": 0, "angle_from_the_leaving_atom": 109}], "imaginary_modes_counted_as_real_per_cm": ["14i"]}, {"point": "saddle 1", "what": "Between the two ends of its descents, Ge2–O9 forms.", "unstable_mode_per_cm": "114i", "that_mode_mostly_changes": ["Ge2–O9"], "free_energy_at_25_C_kJ_per_mol": {"ωB97M-V": 31.5, "PBE0-D3(BJ)": 33.5, "r²SCAN-D4": 24.4, "LC-ωPBE-D3(BJ)": 39.2, "ωB97M-V in C-PCM": 18.3}, "energy_without_thermal_terms_by_ωB97M-V_kJ_per_mol": -45.7, "centre": "Ge2", "centre's_charge": 1.49, "centre's_neighbours": [{"atoms": "Ge2–S5", "group": "S(Ge), which leaves", "length_ang": 2.223, "bond_order": 0.92, "charge": -0.47, "hydrogen_bonds_accepted": 0}, {"atoms": "Ge2–O1", "group": "OH", "length_ang": 1.788, "bond_order": 0.76, "charge": -0.89, "hydrogen_bonds_accepted": 0, "angle_from_the_leaving_atom": 117}, {"atoms": "Ge2–O3", "group": "OH", "length_ang": 1.794, "bond_order": 0.74, "charge": -0.86, "hydrogen_bonds_accepted": 1, "angle_from_the_leaving_atom": 115}, {"atoms": "Ge2–O4", "group": "OH", "length_ang": 1.809, "bond_order": 0.71, "charge": -0.88, "hydrogen_bonds_accepted": 0, "angle_from_the_leaving_atom": 109}, {"atoms": "Ge2–O9", "group": "OH", "length_ang": 2.654, "bond_order": 0.13, "charge": -0.92, "hydrogen_bonds_accepted": 3, "angle_from_the_leaving_atom": 81}]}, {"point": "intermediate 1", "what": "an adduct", "molecules": "Ge₂H₇SO₄⁻ + 3 H₂O", "free_energy_at_25_C_kJ_per_mol": {"ωB97M-V": -6.9, "PBE0-D3(BJ)": -0.8, "r²SCAN-D4": -9.7, "LC-ωPBE-D3(BJ)": 1.2, "ωB97M-V in C-PCM": -11.1}, "energy_without_thermal_terms_by_ωB97M-V_kJ_per_mol": -92.7, "centre": "Ge2", "centre's_charge": 1.5, "centre's_neighbours": [{"atoms": "Ge2–S5", "group": "S(Ge), which leaves", "length_ang": 2.287, "bond_order": 0.81, "charge": -0.52, "hydrogen_bonds_accepted": 1}, {"atoms": "Ge2–O1", "group": "OH", "length_ang": 1.827, "bond_order": 0.69, "charge": -0.9, "hydrogen_bonds_accepted": 0, "angle_from_the_leaving_atom": 117}, {"atoms": "Ge2–O3", "group": "OH", "length_ang": 1.887, "bond_order": 0.59, "charge": -0.92, "hydrogen_bonds_accepted": 0, "angle_from_the_leaving_atom": 97}, {"atoms": "Ge2–O4", "group": "OH", "length_ang": 1.844, "bond_order": 0.65, "charge": -0.85, "hydrogen_bonds_accepted": 1, "angle_from_the_leaving_atom": 120}, {"atoms": "Ge2–O9", "group": "OH", "length_ang": 1.91, "bond_order": 0.56, "charge": -0.89, "hydrogen_bonds_accepted": 1, "angle_from_the_leaving_atom": 90}]}, {"point": "saddle 2", "what": "Between the two ends of its descents, Ge2–S5 breaks.", "unstable_mode_per_cm": "102i", "that_mode_mostly_changes": ["Ge2–S5"], "free_energy_at_25_C_kJ_per_mol": {"ωB97M-V": 1.9, "PBE0-D3(BJ)": 5.2, "r²SCAN-D4": -1.7, "LC-ωPBE-D3(BJ)": 11.8, "ωB97M-V in C-PCM": -16.2}, "energy_without_thermal_terms_by_ωB97M-V_kJ_per_mol": -78.7, "centre": "Ge2", "centre's_charge": 1.66, "centre's_neighbours": [{"atoms": "Ge2–S5", "group": "S(Ge), which leaves", "length_ang": 2.855, "bond_order": 0.29, "charge": -0.76, "hydrogen_bonds_accepted": 1}, {"atoms": "Ge2–O1", "group": "OH", "length_ang": 1.784, "bond_order": 0.76, "charge": -0.89, "hydrogen_bonds_accepted": 0, "angle_from_the_leaving_atom": 89}, {"atoms": "Ge2–O3", "group": "OH", "length_ang": 1.792, "bond_order": 0.76, "charge": -0.87, "hydrogen_bonds_accepted": 0, "angle_from_the_leaving_atom": 79}, {"atoms": "Ge2–O4", "group": "OH", "length_ang": 1.813, "bond_order": 0.7, "charge": -0.84, "hydrogen_bonds_accepted": 1, "angle_from_the_leaving_atom": 81}, {"atoms": "Ge2–O7", "group": "OH", "length_ang": 1.82, "bond_order": 0.68, "charge": -0.91, "hydrogen_bonds_accepted": 0, "angle_from_the_leaving_atom": 168}]}, {"point": "the products' complex", "molecules": "GeH₄O₄ + GeH₃S⁻ + 3 H₂O", "free_energy_at_25_C_kJ_per_mol": {"ωB97M-V": -22.3, "PBE0-D3(BJ)": -23.1, "r²SCAN-D4": -27.0, "LC-ωPBE-D3(BJ)": -17.4, "ωB97M-V in C-PCM": -39.4}, "energy_without_thermal_terms_by_ωB97M-V_kJ_per_mol": -95.1, "centre": "Ge2", "centre's_charge": 1.77, "centre's_neighbours": [{"atoms": "Ge2–S5", "group": "S(Ge), which leaves", "length_ang": 4.141, "bond_order": 0, "charge": -0.81, "hydrogen_bonds_accepted": 3}, {"atoms": "Ge2–O1", "group": "OH", "length_ang": 1.776, "bond_order": 0.77, "charge": -0.9, "hydrogen_bonds_accepted": 0}, {"atoms": "Ge2–O3", "group": "OH", "length_ang": 1.772, "bond_order": 0.78, "charge": -0.9, "hydrogen_bonds_accepted": 0}, {"atoms": "Ge2–O4", "group": "OH", "length_ang": 1.783, "bond_order": 0.76, "charge": -0.88, "hydrogen_bonds_accepted": 0}, {"atoms": "Ge2–O10", "group": "OH", "length_ang": 1.767, "bond_order": 0.8, "charge": -0.9, "hydrogen_bonds_accepted": 0}]}], "barrier": {"at_25_C_kJ_per_mol": {"ωB97M-V": 42.4, "PBE0-D3(BJ)": 48.8, "r²SCAN-D4": 43.7, "LC-ωPBE-D3(BJ)": 46.6, "ωB97M-V in C-PCM": 37.0}, "range_over_the_methods_kJ_per_mol": 11.8, "that_range_as_percent_of_ωB97M-V's_barrier": 28, "by_ωB97M-V_it_runs": "from the reactants' complex to saddle 1", "its_parts_by_ωB97M-V_kJ_per_mol": {"energy_in_a_vacuum": 27.9, "the_continuum": 12.4, "zero_point_energy": -2.4, "thermal_enthalpy": -2.8, "minus_T_times_entropy": 7.4}, "the_same_rise_by_the_structures'_B3LYP-D4_kJ_per_mol": 48.0}, "rates": [{"celsius": 25, "barrier_by_ωB97M-V_kJ_per_mol": 42.4, "log10_of_the_rate_per_second_with_1_mol_per_L_of_etchant": {"ωB97M-V": 5.4, "PBE0-D3(BJ)": 4.2, "r²SCAN-D4": 5.1, "LC-ωPBE-D3(BJ)": 4.6, "ωB97M-V in C-PCM": 6.3}, "log10_of_the_dilute_rate_constant_from_the_separate_reactants_by_ωB97M-V_L_per_mol_s": 7.3}, {"celsius": 80, "barrier_by_ωB97M-V_kJ_per_mol": 43.6, "log10_of_the_rate_per_second_with_1_mol_per_L_of_etchant": {"ωB97M-V": 6.4, "PBE0-D3(BJ)": 5.5, "r²SCAN-D4": 6.2, "LC-ωPBE-D3(BJ)": 5.3, "ωB97M-V in C-PCM": 7.2}}], "net_reaction": {"about": "That bond's reaction with the neutral reagent, between separate molecules in the continuum with no explicit water, each at 1 mol/L but for water, which is pure. Against eight measured equilibria, ωB97M-V's net reactions are 28 kJ/mol (109%) too favourable for the four in which HF replaces a borate's OH, and 6 (47%) off on average for the rest.", "smiles": "O + [OH][Ge]([OH])([OH])[S][GeH3] >> [OH][Ge]([OH])([OH])[OH] + [SH][GeH3]", "free_energy_at_25_C_kJ_per_mol": {"ωB97M-V": 1.9, "PBE0-D3(BJ)": 8.8, "r²SCAN-D4": 2.4, "LC-ωPBE-D3(BJ)": 4.1, "CCSD(T)": 3.5, "ωB97M-V in C-PCM": -1.7}, "energy_without_thermal_terms_by_ωB97M-V_kJ_per_mol": 25.1}, "starts_in_the_search": 9939, "series": ["Ge(OH)₃ bound to a bridge or a halogen, in which what changes is the group that leaves", "Ge(OH)₃–SGeH₃ with each etchant"], "structures_ang": {"the separate cluster": ["O -0.268 1.751 0.794", "Ge 0.867 0.628 -0.005", "O 1.536 -0.147 1.457", "O 2.142 1.496 -0.912", "S -0.013 -0.709 -1.515", "Ge -1.829 -1.496 -0.367", "H -0.791 2.261 0.155", "H 2.178 -0.843 1.243", "H 2.699 2.042 -0.332", "H -1.344 -2.040 0.982", "H -2.348 -2.597 -1.298", "H -2.829 -0.345 -0.203"], "the reactants' complex": ["O 0.559 2.383 -1.613", "Ge -0.147 0.816 -1.083", "O 1.012 -0.313 -0.468", "O -0.902 0.299 -2.632", "S -1.761 1.311 0.410", "Ge -1.557 -0.433 1.833", "O -1.833 -2.276 -2.198", "O 0.412 -2.829 -0.760", "O 2.033 3.284 0.558", "O 2.408 0.738 1.465", "H 1.079 2.781 -0.872", "H -2.576 -2.234 -1.578", "H -1.290 -0.606 -2.533", "H -1.718 -1.755 1.068", "H -2.713 -0.226 2.826", "H -0.201 -0.370 2.553", "H -1.055 -2.552 -1.645", "H 0.657 -1.853 -0.615", "H 0.178 -3.162 0.119", "H 2.177 2.391 0.970", "H 1.458 3.757 1.179", "H 1.919 0.556 2.282", "H 1.862 0.292 0.734"], "saddle 1": ["O -1.337 0.818 1.360", "Ge -0.989 0.304 -0.317", "O -0.331 -1.357 -0.474", "O -2.710 0.051 -0.814", "S -0.057 1.807 -1.665", "Ge -1.687 2.109 -3.217", "O -0.178 -2.607 2.088", "O 2.392 -1.088 -0.478", "O 1.288 0.690 0.990", "O 1.528 -0.675 3.187", "H -0.310 -2.223 1.197", "H 0.658 -1.360 -0.560", "H -2.786 -0.455 -1.638", "H -2.899 2.793 -2.568", "H -1.007 3.030 -4.243", "H -2.066 0.755 -3.836", "H 0.436 -1.972 2.524", "H 2.069 -0.332 0.138", "H 2.798 -1.743 0.109", "H 1.670 1.574 0.897", "H 1.501 -0.087 2.357", "H -0.427 0.952 1.711", "H 2.444 -0.983 3.253"], "intermediate 1": ["O -3.276 0.164 0.187", "Ge -1.458 0.258 0.021", "O -1.562 -0.965 -1.413", "O -0.609 1.438 -1.113", "S -0.228 -1.068 1.421", "Ge 0.230 -2.908 0.204", "O 1.783 0.445 -1.971", "O 1.039 2.783 1.705", "O -1.443 1.659 1.319", "O 2.566 0.573 0.708", "H 1.635 -0.504 -2.103", "H -0.765 -0.925 -1.961", "H -0.401 2.263 -0.647", "H 1.148 -3.731 1.131", "H -1.050 -3.699 -0.106", "H 0.986 -2.527 -1.080", "H 0.891 0.802 -1.724", "H 0.140 2.381 1.623", "H 1.637 2.094 1.346", "H -1.918 1.403 2.123", "H 2.416 0.559 -0.267", "H -3.616 -0.488 -0.445", "H 1.853 -0.008 1.042"], "saddle 2": ["O -1.166 0.591 -1.134", "Ge -0.100 -0.752 -1.626", "O 0.943 -0.497 -3.061", "O 0.299 -1.954 -0.330", "S 2.107 0.611 -0.436", "Ge 1.386 2.698 -0.638", "O -1.248 -1.816 -2.555", "O 0.997 0.653 2.576", "O -1.953 -2.247 1.279", "O -1.593 0.517 1.562", "H -1.272 0.632 -0.146", "H 1.722 0.004 -2.755", "H 0.935 -1.553 0.286", "H 2.558 3.673 -0.368", "H 0.856 2.970 -2.063", "H 0.262 3.018 0.374", "H -2.019 -2.050 -2.016", "H 1.244 -0.173 3.019", "H 1.433 0.600 1.688", "H -1.741 -2.786 2.057", "H -1.141 -2.272 0.721", "H -0.707 0.578 1.989", "H -1.803 -0.445 1.578"], "the products' complex": ["O 1.454 0.298 -1.124", "Ge 0.200 1.528 -1.382", "O -0.652 1.920 0.122", "O 0.985 2.966 -2.084", "S 0.186 -2.359 0.046", "Ge -1.614 -1.583 1.068", "O -1.151 -1.627 -2.775", "O 0.972 1.651 2.263", "O 2.010 -0.881 2.234", "O -0.984 1.079 -2.614", "H 1.063 -0.531 -0.726", "H -0.064 1.818 0.920", "H 1.488 3.470 -1.423", "H -1.251 -0.627 2.230", "H -2.446 -2.745 1.671", "H -2.539 -0.812 0.095", "H -2.065 -1.949 -2.732", "H 1.350 0.734 2.273", "H 0.477 1.728 3.093", "H 2.917 -0.863 1.891", "H 1.496 -1.387 1.554", "H -0.743 -1.919 -1.918", "H -1.087 0.091 -2.682"]}, "run_times": ["search by a learned potential (OrbMol-v2) plus a model of solvation, 3 runs (11 to 23 atoms): 49 to 1,370 s each on 16 vCPUs (AMD EPYC).", "convergence of saddles, with the descents to their ends, by B3LYP-D4 in C-PCM water, in PySCF, 4 runs (23 atoms): 580 to 1,520 s each on 8 vCPUs (AMD EPYC).", "relaxation of the lowest candidates by B3LYP-D4 in C-PCM water, in PySCF, 3 runs (23 atoms): 446 to 525 s each on 8 vCPUs (AMD EPYC, Intel Xeon).", "vibrations by B3LYP-D4 in C-PCM water, in PySCF, 6 runs (12 to 23 atoms): 142 to 825 s each on 16 vCPUs (AMD EPYC, Intel Xeon).", "def2-TZVPD single points in PySCF, in four functionals in SMD water, and in ωB97M-V also in C-PCM and a vacuum, 12 runs (3 to 23 atoms): 18 to 1,024 s each on 4 vCPUs (AMD EPYC, Intel Xeon).", "relaxation of the lowest candidates by B3LYP-D4 in C-PCM water, in PySCF, 5 runs (3 to 12 atoms): 17 to 239 s each on 4 vCPUs (AMD EPYC, Intel Xeon).", "vibrations by B3LYP-D4 in C-PCM water, in PySCF, 4 runs (3 to 11 atoms): 7 to 126 s each on 4 vCPUs (AMD EPYC).", "search by a learned potential (OrbMol-v2) plus a model of solvation, 3 runs (3 to 9 atoms): 10 to 198 s each on 4 vCPUs (AMD EPYC, Intel Xeon)."]}